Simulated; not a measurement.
{"formula": "SrBO2(OH)", "space_group": "P2_1/c", "property": "spin–orbit splittings at the band edges", "method": {"name": "r²SCAN with spin–orbit coupling", "program": "dft", "known_error": "In our tests on 11 semiconductors with no atom heavier than tellurium, r²SCAN's split-off energies were typically 5% under the measured ones (in Carrier and Wei, arXiv:cond-mat/0403409), while its gaps are usually too narrow, and its spin splittings have had only one test against measurement (Sakano et al., arXiv:1205.3005)."}, "notes": ["The bands, and so the gap, were made self-consistent with spin–orbit coupling, with no atom moved.", "The crystal has an inversion, which with time reversal keeps every level twofold, so no band's spins are split.", "Coordinates of k are in the reciprocal axes of the conventional cell.", "The remaining notes are on the crystal's structure and ground state.", "The gap in r²SCAN is typically 20 to 30% too narrow, by our tests."], "structure": {"cell": {"a": 3.905, "b": 9.877, "c": 8.044, "beta": 112.55}, "sites": [["Sr", "4e", 0.0755, 0.0139, 0.2747], ["H", "4e", 0.1775, 0.7334, 0.6147], ["B", "4e", 0.3107, 0.2467, 0.1004], ["O", "4e", 0.0159, 0.1707, 0.9715], ["O", "4e", 0.3149, 0.1166, 0.5874], ["O", "4e", 0.4469, 0.6708, 0.2652]], "relaxed_in": "r²SCAN", "starting_structure": "a guess, made by putting other elements into another crystal's structure, and relaxing or resizing it with learned potentials"}, "values": {"r²SCAN_gap_without_the_coupling_eV": 5.07, "r²SCAN_gap_with_the_coupling_eV": 5.07, "valence_top_at": "near k = (0.17, 0, −0.33)", "conduction_bottom_at": "Γ", "valence_spin_splitting_meV": 0, "valence_spin_splitting_coefficient_α_eV_Å": 0, "conduction_spin_splitting_meV": 0, "conduction_spin_splitting_coefficient_α_eV_Å": 0}, "ground_state": {"method": "r²SCAN", "program": "dft", "energy_above_hull_meV_per_atom": 0, "magnetic_order": "none"}, "notes_on_the_results": {"notes": ["Without the coupling, neither edge is a threefold level that lies clear of the other bands, so no split-off energy is given."]}, "run_times": {"this_property": ["r²SCAN+SOC single point with band energies (24 atoms, 36 k-points, with a search for the band edges over many further k-points): 12 s on 16 vCPUs (AMD EPYC)."]}}